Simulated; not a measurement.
{"material": "amorphous Al₅₀B₅₀ oxynitride with 23% N", "family": "silicate glasses and oxynitrides", "design": {"base": "Al", "second": "B", "second_percent": 50, "third": null, "third_percent": 0, "fourth": null, "fourth_percent": 0, "nitrogen": 23}, "nominal_atomic_percent": {"Al": 21.32, "B": 21.32, "N": 13.19, "O": 44.17}, "method": "The learned potential PET-MAD-S 1.6 cooled 6 melts of about 102 atoms (starting temperature 3100 to 3700 K) at 86 to 100 K/ps, with its pressure corrected to DFT's, to 45% of their starting temperature, and then to 300 K in a few ps. r²SCAN+rVV10 then relaxed each glass's atoms and volume at 0 K. Springs kept the hot anions from pairing. So fast a quench leaves more disorder than a real glass has, and the composition may really crystallise or unmix. VASP then calculated the cells in r²SCAN+rVV10 at one k-point, without spin. A cell counts as relaxed if no force is over 0.15 eV/Å. A learned potential proposes how the ions follow a strain or a field, and directions in which it slides are pinned. That can leave one cell's modulus a fifth too high. The moduli are Voigt's averages, an upper bound. Neighbours are counted within 1.32 times the cation's usual distance to its three nearest anions, and their means are over the cations. The mean bond length averages each kind of bond's median. The formation energy is from the elements' crystals and molecules, whose runs had their own cutoff and k-meshes, with no correction. The electrons' responses are plain r²SCAN's. The spectrum is of independent electrons on a finer mesh, with the empty bands raised by HSE06's shift. Tauc's line is fitted where α is 30,000 to 200,000 per cm, and no gap is given where it ends well below the cells' lowest transitions. The index is at 633 nm, from ε∞ in a finite field, with that spectrum's dispersion.", "check_against_measurements": {"summary": "Against measurements on dense films and bulk glasses of oxides and oxynitrides, this method's mean error, and its root-mean-square error in a change, were: density 1% low and 5% (45 cases); Young's modulus 18% low and 21% (29 cases); index 1% high and 3% (34 cases); dielectric constant κ 3% low and 37% (76 cases); Tauc gap 13% low and 23% (31 cases, and 1 with no value). Over amorphous materials of all sorts, they were 1% high and 2% for 50 bond lengths, and 1% high and 13% for 53 coordination numbers. No formation energy or thermal conductivity was compared.", "properties": {"density": {"bar": "met", "least_change_taken_as_resolved": "12%"}, "Young's modulus": {"bar": "missed, with an error in a change of 21% (23% among films), against a bar of 11% and 64% for predicting no change", "least_change_taken_as_resolved": "26%"}, "refractive index": {"bar": "missed, with an error in a change of 4.1% among films, against a bar of 3.5% and 19% for predicting no change", "least_change_taken_as_resolved": "7%"}, "dielectric constant κ": {"bar": "missed, with an error in a change of 37% (45% among films), against a bar of 15% and 90% for predicting no change", "least_change_taken_as_resolved": "57%"}, "Tauc gap": {"bar": "missed, with an error in a change of 23%, against a bar of 9% and 39% for predicting no change", "least_change_taken_as_resolved": "26%"}, "mean bond length": {"bar": "missed, with an error in a change of 2.7% among films, against a bar of 2% and 22% for predicting no change", "least_change_taken_as_resolved": "4%"}, "mean coordination number": {"bar": "missed, with an error in a change of 13% (15% among films), against a bar of 10% and 69% for predicting no change", "least_change_taken_as_resolved": "17%"}}}, "density_g_per_cm3": {"mean": 2.588, "standard_error": 0.057, "cells": 6}, "youngs_modulus_gpa": {"mean": 114.486, "standard_error": 6.587, "cells": 6}, "refractive_index": {"mean": 1.688, "standard_error": 0.019, "cells": 4}, "static_dielectric_constant": {"mean": 6.446, "standard_error": 0.335, "cells": 4}, "tauc_gap_ev": {"mean": 5.633, "standard_error": 0.112, "cells": 4}, "mean_coordination": {"mean": 3.715, "standard_error": 0.033, "cells": 6}, "mean_bond_length_angstrom": {"mean": 1.652, "standard_error": 0.004, "cells": 6}, "formation_energy_ev_per_atom": {"mean": -2.415, "standard_error": 0.01, "cells": 6}, "reuss_lower_bound_on_youngs_modulus_gpa": 103.177, "neighbours": {"Al": {"N": {"number": 0.954, "median_distance_angstrom": 1.873}, "O": {"number": 3.454, "median_distance_angstrom": 1.805}}, "B": {"N": {"number": 1.062, "median_distance_angstrom": 1.441}, "O": {"number": 1.962, "median_distance_angstrom": 1.391}}, "N": {"Al": {"number": 1.55, "median_distance_angstrom": 1.873}, "B": {"number": 1.725, "median_distance_angstrom": 1.441}}, "O": {"Al": {"number": 1.663, "median_distance_angstrom": 1.805}, "B": {"number": 0.944, "median_distance_angstrom": 1.391}}}, "spectrum": {"note": "Near and below the gap it includes the defect states that so fast a quench leaves.", "photon_energy_ev": [4.6, 5.1, 5.6, 6.1, 6.6, 7.1, 7.6, 8.1, 8.6], "epsilon_2": [0.0, 0.005, 0.015, 0.126, 0.36, 0.759, 1.159, 1.465, 1.865]}, "notes_on_the_results": {"remarks": ["HSE06's highest filled and lowest empty levels at Γ, which may be a defect's, lie 4.74, 5.40, 5.38, 4.82 eV apart in the cells. It puts the six levels on each side of the gap 0.99 eV further apart, on average, than r²SCAN does.", "Tauc's line is fitted to the cells' mean r²SCAN spectrum of independent electrons, raised by that much, where α is 30,000 to 200,000 cm⁻¹. α first reaches 10,000 cm⁻¹ at 5.95 eV and 100,000 cm⁻¹ at 6.90 eV.", "The cells' own indices are 1.699, 1.707, 1.713, 1.631, and those cells' mean density is 2.609 g/cm³."]}, "run_times": ["melt and quench on the learned potential PET-MAD-S 1.6 (with VASP's single points, to correct its pressure), 6 runs (101 to 103 atoms): 6,240 to 7,419 s each on 4 vCPUs (AMD EPYC).", "r²SCAN+rVV10 relaxation in VASP, 6 runs (101 to 103 atoms): 210 to 374 s each on 16 vCPUs (AMD EPYC, Intel Xeon).", "r²SCAN response to a field in VASP, 4 runs (101 to 103 atoms): 415 to 1,169 s each on 16 vCPUs (AMD EPYC, Intel Xeon).", "r²SCAN+rVV10 force constants in VASP, 4 runs (101 to 103 atoms): 338 to 558 s each on 16 vCPUs (AMD EPYC, Intel Xeon).", "r²SCAN+rVV10 elastic constants in VASP, 6 runs (101 to 103 atoms): 557 to 773 s each on 16 vCPUs (AMD EPYC, Intel Xeon).", "HSE06 levels in VASP, 4 runs (101 to 103 atoms): 90 to 123 s each on 16 vCPUs (AMD EPYC, Intel Xeon).", "r²SCAN optical spectrum in VASP, 4 runs (101 to 103 atoms): 359 to 457 s each on 16 vCPUs (AMD EPYC, Intel Xeon)."]}